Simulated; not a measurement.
{"formula": "C9H6IN", "space_group": "P2_1/c", "property": "refractive index and optical absorption", "method": {"name": "r²SCAN+rVV10 by independent particles, moved to HSE06's gap, without excitons, local fields, phonons or spin–orbit coupling", "program": "dft", "known_error": "In our tests on three crystals of molecules or rare-gas atoms the refractive index was 6 to 9% too high, partly because their relaxed cells are denser than the measured ones."}, "notes": ["Local fields, which are strong in a molecule or a molecular ion, would lower the index most along its bonds, and can halve the birefringence. If p, d or f levels of I form a band edge, spin–orbit coupling mixes them, which can brighten a weak or forbidden transition, though not one that parity forbids, and can shrink the spread between polarisations.", "The onsets rest on HSE06's gap, which is too narrow in such crystals, and leave out excitons, which lower a real edge and so take back much of that error, or reverse it. In our two tests, that gap lay 0.3 and 0.4 eV above the measured edge of absorption.", "The remaining notes are on the crystal's structure and ground state.", "In a crystal of molecules, the gap in r²SCAN+rVV10 was typically 35 to 45% narrower than by G₀W₀ in our tests."], "values": {"refractive_index_at_long_wavelengths": 1.97, "electronic_permittivity": 3.88, "refractive_index_at_589_nm": 2.06, "refractive_index_at_589_nm_by_polarisation": {"along b": 1.83, "at 10° from a": 2.1, "at 20° from c": 2.24}, "birefringence_at_long_wavelengths": 0.345, "birefringence_at_589_nm": 0.407, "abbe_number": 13, "onset_of_direct_absorption_at_1_per_μm_eV": 3.3, "onset_above_band_gap_eV": 0.11, "onset_of_direct_absorption_at_10_per_μm_eV": 3.52, "direct_absorption_at_589_nm_per_μm": 0, "efficiency_of_an_ideal_solar_cell_0.5_μm_thick_by_direct_absorption_percent": 2.2}, "structure": {"cell": {"a": 14.077, "b": 4.169, "c": 15.346, "beta": 119.94}, "sites": [["C", "4e", 0.0639, 0.2102, 0.1215], ["C", "4e", 0.0812, 0.1253, 0.2171], ["C", "4e", 0.1401, 0.1101, 0.6122], ["C", "4e", 0.173, 0.2292, 0.3024], ["C", "4e", 0.236, 0.499, 0.1983], ["C", "4e", 0.2517, 0.0792, 0.7956], ["C", "4e", 0.3193, 0.6847, 0.1963], ["C", "4e", 0.4081, 0.7182, 0.7852], ["C", "4e", 0.4141, 0.6954, 0.3765], ["H", "4e", -0.01, 0.1298, 0.0552], ["H", "4e", 0.0214, -0.0225, 0.2229], ["H", "4e", 0.128, 0.0503, 0.5386], ["H", "4e", 0.188, 0.1665, 0.3768], ["H", "4e", 0.4734, 0.5759, 0.787], ["H", "4e", 0.4845, 0.7273, 0.947], ["N", "4e", 0.3398, 0.522, 0.3828], ["I", "4e", 0.3143, 0.6828, 0.5613]], "relaxed_in": "r²SCAN+rVV10", "starting_structure": "a measured one from the Crystallography Open Database"}, "ground_state": {"method": "r²SCAN+rVV10", "program": "dft", "energy_above_hull_meV_per_atom": 277, "magnetic_order": "none"}, "notes_on_the_results": {"notes": ["Every transition is moved up by 0.68 eV, which makes the least direct gap 3.19 eV, as in HSE06. That is also its band gap.", "The transition across r²SCAN+rVV10's least direct gap, at Γ, is forbidden or nearly so: its Kane energy 2|p|²/m is under 0.01 eV. The first transition at that point whose mean Kane energy is 1 eV or more lies 0.15 eV higher.", "Some polarisation reaches 1 per μm at 3.28 eV, and at 4.07 eV all of them do, a spread of 0.79 eV. The first polarisation lies along c and the last nearly perpendicular to the bc plane, 79° apart.", "Up to 10 eV, the mean ε₂, smoothed by 0.1 eV, has peaks of 1.4 at 3.6 eV, 5.2 at 4.6 eV, 5.5 at 5.8 eV and 2.7 at 8.6 eV.", "Sunlight (AM1.5G) offers 1.1 mA/cm² above the band gap of 3.19 eV, of which a film 500 nm thick on a mirror, with no reflection at its front, absorbs 0.8. With only the radiative loss of a perfect absorber with that gap, a film's efficiency would be 2.2%.", "The remaining notes are on the crystal's structure and ground state.", "Its volume ends 6% smaller than in the measured structure from which it began. The calculation leaves out thermal and zero-point expansion."]}, "run_times": {"this_property": ["HSE06 single point with band energies (68 atoms, 18 k-points, bands at 7 k-points): 89 s on 32 vCPUs (Intel Xeon).", "r²SCAN+rVV10 single point with independent-particle optics (68 atoms, 32 k-points, 16-point k-mesh for the optics, 306 bands, k·p interpolation between the k-points): 83 s on 16 vCPUs (Intel Xeon).", "r²SCAN+rVV10 single point with independent-particle optics (68 atoms, 32 k-points, 1 k-point for the optics, 99 empty bands): 96 s on 16 vCPUs (Intel Xeon).", "Together these used 95 vCPU-minutes."]}}